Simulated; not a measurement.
{"formula": "MnCu3Au4", "space_group": "Pmma", "property": "relaxed structure and formation energy", "method": {"name": "r²SCAN", "program": "our DFT code", "known_error": "On magnetic metals in our tests, it missed measured formation enthalpies by 0.08 eV per atom and volumes by 2% on average. Its competing phases and elements may have used any of our builds. Put on one zero, their energies agreed within 0.13 meV per atom in nine of ten, but about one magnetic run in fifty ended in another state."}, "notes": ["A learned potential took the relaxation's first steps, and DFT finished it. No distortion of lower symmetry was looked for, except any that an order of spins or orbitals brings, so the crystal may be unstable against one.", "The values with spin–orbit coupling rest on a further run, with no atom moved and the spins started along c. All the others leave it out. In our tests on six compounds, our DFT code and VASP differed by 0.01 eV per atom on average in the coupling's effect on the formation energy.", "The hull is built from a list of measured and predicted phases of these elements, in the same method. Most of those were relaxed by a learned potential and then loosely by DFT, which in a few left the potential's cell as it was.", "In our tests the cohesive energies of 22 transition metals missed by 0.4 eV per atom on average, and a compound carries its elements' errors in proportion.", "The states at the Fermi level are averaged over about 0.1 eV.", "A label such as Cu1 counts that element's sites, in the structure's order.", "The formation energy is relative to antiferromagnetic δ-Mn (lower in r²SCAN than its usual form), fcc Cu and fcc Au.", "Our list of phases has no other structure of this formula, so none was compared.", "r²SCAN can give a metal moments that are too large, or that the real one lacks, and can choose the wrong order."], "caution": "Some of these results are doubtful; see the notes after them.", "structure": {"cell": {"a": 9.019, "b": 5.757, "c": 4.62}, "sites": [["Mn", "2a", 0, 0, 0], ["Cu", "2b", 0, 0.5, 0], ["Cu", "2e", 0.25, 0, 0.3884], ["Cu", "2f", 0.25, 0.5, 0.3865], ["Au", "4h", 0, 0.254, 0.5], ["Au", "4k", 0.25, 0.2539, 0.8952]], "relaxed_in": "r²SCAN", "before_relaxation": {"source": "a calculated one from the Alexandria database", "space_group": "Pmma", "cell": {"a": 9.044, "b": 5.896, "c": 4.634}, "sites": [["Mn", "2a", 0, 0, 0], ["Cu", "2b", 0, 0.5, 0], ["Cu", "2e", 0.25, 0, 0.391], ["Cu", "2f", 0.25, 0.5, 0.3917], ["Au", "4h", 0, 0.2531, 0.5], ["Au", "4k", 0.25, 0.2535, 0.8996]]}}, "values": {"formation_energy_eV_per_atom": -0.123, "energy_above_hull_meV_per_atom": 20, "cohesive_energy_eV_per_atom": 3.7, "band_gap_eV": 0.0, "states_at_fermi_level_per_eV_per_atom": 0.28, "unenhanced_sommerfeld_coefficient_mJ_per_K2_per_mol_of_atoms": 0.66, "density_g_per_cm3": 14.31, "volume_Å3_per_atom": 14.99, "magnetic_order": "ferromagnetic", "kind_of_order_is_decided_in_this_method": false, "net_moment_μB_per_formula_unit": 4.31, "formation_energy_with_spin_orbit_eV_per_atom": -0.138, "band_gap_with_spin_orbit_eV": 0.0, "states_at_fermi_level_with_spin_orbit_per_eV_per_atom": 0.29, "dimensions_of_bonding": 3, "is_polar": false, "nearest_neighbours_Å": {"Cu–Au": 2.68, "Mn–Au": 2.73}, "neighbours": {"Mn": "8 Au at 2.73 Å and 4 Cu at 2.88 Å [cuboctahedron]", "Cu1": "8 Au at 2.71 Å, 2 Cu at 2.88 Å and 2 Mn at 2.88 Å [cuboctahedron]", "Cu2": "8 Au (2 at 2.71, 4 at 2.74 and 2 at 2.76 Å), 2 Cu at 2.88 Å and 2 Mn at 2.88 Å [anticuboctahedron]", "Cu3": "8 Au (2 at 2.68, 4 at 2.71 and 2 at 2.74 Å) and 4 Cu at 2.88 Å [anticuboctahedron]", "Au1": "6 Cu (4 at 2.71 and 2 at 2.74 Å), 2 Mn at 2.73 Å and 4 Au (1 at 2.83, 2 at 2.90 and 1 at 2.92 Å) [cuboctahedron]", "Au2": "6 Cu at 2.68 to 2.76 Å, 2 Mn at 2.73 Å and 4 Au (1 at 2.83, 2 at 2.90 and 1 at 2.92 Å) [anticuboctahedron]"}, "lowest_mixture_of_other_formulas": [{"formula": "CuAu", "space_group": "P4/mmm", "share_of_atoms": 0.375, "formation_energy_eV_per_atom": -0.055, "structure_is_from": "the Materials Project"}, {"formula": "MnAu2", "space_group": "I4/mmm", "share_of_atoms": 0.375, "formation_energy_eV_per_atom": -0.299, "structure_is_from": "the Materials Project"}, {"formula": "Cu3Au", "space_group": "Pm-3m", "share_of_atoms": 0.25, "formation_energy_eV_per_atom": -0.041, "structure_is_from": "the Materials Project"}], "energy_above_that_mixture_meV_per_atom": 20}, "notes_on_the_results": {"notes": ["The magnetic order is undecided, since the lowest states are too close to rank with confidence."]}, "run_times": {"relaxation_and_ground_state": ["The learned potential PET-OMat, first guess at the structure, which DFT may not use (16 atoms): 10 s on 4 vCPUs (AMD EPYC).", "Our DFT code, r²SCAN single point (16 atoms, 36 k-points, spin-polarised): 34 s on 4 vCPUs (Intel Xeon).", "Our DFT code, r²SCAN single point, 22 runs (spin-polarised): from 11 s (16 atoms, 180 k-points, light settings) to 3.0 min (64 atoms, 96 k-points) on 16 vCPUs, summing to 22 min.", "Our DFT code, r²SCAN relaxation, 6 runs (spin-polarised): from 37 s (16 atoms, 180 k-points, 5 steps) to 4.5 min (32 atoms, 192 k-points, 7 steps) on 16 vCPUs, summing to 12 min.", "Our DFT code, r²SCAN relaxation (64 atoms, 40 k-points, spin-polarised, 4 steps): 76 min on 32 vCPUs (Intel Xeon).", "Our DFT code, r²SCAN single point, out of memory (64 atoms, 96 k-points, spin-polarised): 5 s on 32 vCPUs (Intel Xeon).", "Our DFT code, r²SCAN single point (64 atoms, 96 k-points, spin-polarised): 23 min on 32 vCPUs (AMD EPYC).", "Our DFT code, r²SCAN single point with band energies (16 atoms, 384 k-points, bands at 170 k-points, spin-polarised): 45 s on 16 vCPUs (AMD EPYC).", "Our DFT code, r²SCAN single point with density of states (16 atoms, 108 k-points, 864-point k-mesh for the density of states, spin-polarised): 43 s on 16 vCPUs (Intel Xeon).", "Our DFT code, r²SCAN+SOC single point with density of states (16 atoms, 108 k-points, 864-point k-mesh for the density of states): 2.4 min on 16 vCPUs (Intel Xeon).", "Together these used 63 vCPU-hours."]}}